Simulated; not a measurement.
{"formula": "GdTaO4", "space_group": "P2/c", "property": "refractive index and optical absorption", "method": {"name": "r²SCAN by independent particles, moved to HSE06's gap, without excitons, local fields, phonons or spin–orbit coupling", "program": "dft", "known_error": "We have no test on magnets, and in our tests on 54 other crystals with direct gaps over 1.2 eV, it missed the refractive index measured below the gap by 3% on average."}, "notes": ["In a magnet one shift for all transitions is crude, and those within an ion's own shell, which colour many such crystals, are missing. r²SCAN misplaces the f levels of Gd, so the transitions from or to them are unreliable.", "The onsets share the error of HSE06's gap. In our tests on 35 oxides of early transition metals to which it gave over 4 eV, HSE06's gap was always wider than the measured one, mostly an edge of absorption, by 1.0 eV on average.", "The remaining notes are on the crystal's structure and ground state.", "In a wide-gap oxide of Ti, V, Nb, Ta, Mo or W, the gap in r²SCAN is typically 0 to 15% below the measured edge of absorption, by our tests.", "r²SCAN can choose the wrong magnetic order, or give one to a crystal that really has none."], "values": {"refractive_index_at_long_wavelengths": 2.05, "electronic_permittivity": 4.21, "refractive_index_at_589_nm": 2.09, "refractive_index_at_589_nm_by_polarisation": {"at 15° from c": 2.04, "along b": 2.06, "at 21° from a": 2.16}, "birefringence_at_long_wavelengths": 0.112, "birefringence_at_589_nm": 0.121, "abbe_number": 44, "onset_of_direct_absorption_at_1_per_μm_eV": 6.15, "onset_above_band_gap_eV": 0.48, "onset_of_direct_absorption_at_10_per_μm_eV": 6.31, "direct_absorption_at_589_nm_per_μm": 0, "efficiency_of_an_ideal_solar_cell_0.5_μm_thick_by_direct_absorption_percent": 0.0}, "structure": {"cell": {"a": 5.167, "b": 5.514, "c": 5.356, "beta": 96.68}, "sites": [["Gd", "2e", 0, 0.2342, 0.25], ["Ta", "2f", 0.5, 0.6914, 0.25], ["O", "4g", 0.2534, 0.0876, 0.604], ["O", "4g", 0.2713, 0.437, 0.9921]], "relaxed_in": "r²SCAN", "starting_structure": "a calculated one from the Materials Project"}, "ground_state": {"method": "r²SCAN", "program": "dft", "energy_above_hull_meV_per_atom": 0, "magnetic_order": "antiferromagnetic"}, "notes_on_the_results": {"notes": ["Every transition is moved up by 1.32 eV, which makes the least direct gap 6.07 eV, as in HSE06. The band gap in HSE06 is 5.67 eV, and without phonons nothing is absorbed between the two.", "The transition across r²SCAN's least direct gap, at Γ, is weak: its Kane energy 2|p|²/m is 0.04 eV, as a mean over polarisations. The first transition at that point whose mean Kane energy is 1 eV or more lies 0.89 eV higher.", "Some polarisation reaches 1 per μm at 6.13 eV, and at 6.24 eV all of them do, a spread of 0.11 eV.", "Up to 13 eV, the mean ε₂, smoothed, has peaks of 5.5 at 7.3 eV and 5.7 at 10.6 eV."]}, "run_times": {"this_property": ["HSE06 single point with band energies (12 atoms, 36 k-points, bands at 5 k-points, spin-polarised): 1.7 min on 16 vCPUs (AMD EPYC).", "r²SCAN single point with independent-particle optics, 2 runs (12 atoms, 280 k-points, spin-polarised): 42 s (1 k-point for the optics, 57 empty bands) and 5.7 min (69 empty bands) on 16 vCPUs (AMD EPYC).", "Together these used 2.2 vCPU-hours."]}}